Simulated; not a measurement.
{"formula": "Rb6InP3S14", "space_group": "C2/c", "property": "point defect", "of": {"defect": "interstitial H"}, "method": {"name": "HSE06 supercell at one k-point, with the atoms held where r²SCAN+rVV10 left them after a search in PBEsol, and corrected for its size", "program": "VASP 6.6.1, with our DFT code for the band gap and the permittivities, and pydefect 0.10.1 for the correction"}, "notes": ["Charges from +1 to −1 were calculated, in a supercell of 48 atoms whose images lie 11.0 Å apart. There, at one mean-value k-point, away from Γ, VASP relaxed twelve defect structures with PBEsol, and then, with r²SCAN+rVV10, the best at each charge that the defect held. A relaxation stops, often at its first step in the second functional, once it is predicted to gain under 4 meV more in the first or 8 meV in the second, and that gain is counted. One that runs out of steps may have up to 50 meV left. The size correction (after Kumagai and Oba) uses a static permittivity of 6.1 to 8.3 by axis.", "Only its likeliest places were calculated, so a lower one may have been missed. Only the nearest neighbours are listed, so longer bonds may be left out.", "The remaining notes are on the crystal's structure and ground state.", "The gap in r²SCAN+rVV10 is typically 20 to 30% too narrow, by our tests."], "caution": "Some of these results are doubtful; see the notes after them.", "values": {"host_band_gap_eV": 3.06, "stable_charges": [1, -1], "further_charges_may_be_stable": true, "transition_levels": [{"charges": "+1/-1", "above_valence_band_eV": 1.9, "below_conduction_band_eV": 1.16}]}, "structure": {"cell": {"a": 19.552, "b": 10.961, "c": 12.952, "beta": 107.24}, "sites": [["Rb", "8f", 0.0932, 0.118, 0.0877], ["Rb", "8f", 0.1171, 0.3183, 0.4891], ["Rb", "8f", 0.215, 0.1143, 0.852], ["In", "4e", 0, 0.632, 0.25], ["P", "4e", 0, 0.943, 0.25], ["P", "8f", 0.1938, 0.4678, 0.8294], ["S", "8f", 0.0435, 0.1756, 0.66], ["S", "8f", 0.0428, 0.4803, 0.1288], ["S", "8f", 0.075, 0.0473, 0.3519], ["S", "8f", 0.1257, 0.3921, 0.239], ["S", "8f", 0.1302, 0.3747, 0.9052], ["S", "8f", 0.2325, 0.3621, 0.7343], ["S", "8f", 0.233, 0.0707, 0.5667]], "relaxed_in": "r²SCAN+rVV10", "starting_structure": "a measured one from the Crystallography Open Database"}, "ground_state": {"method": "r²SCAN+rVV10", "program": "our DFT code", "energy_above_hull_meV_per_atom": 0, "magnetic_order": "none"}, "notes_on_the_results": {"notes": ["VASP then ran HSE06 on three of the defect's structures and on the perfect cell, with the atoms held. Those are the states that were stable in r²SCAN or might become so, and the hybrid hasn't tested any other charge. The valence-band top is the perfect cell's highest level, moved by r²SCAN's step from its k-point to the true top, and the gap of 3.1 eV is HSE06's by our DFT code.", "As the Fermi level rises through the gap, the defect's charge goes from +1 to −1. (+1/−1) lies 1.90 eV above the valence-band top and 1.16 eV below the conduction-band bottom. It takes more than one electron at once, but there the charge 0 lies 0.08 eV higher, so near that a negative U isn't shown.", "Counting from the valence-band top, the study from r²SCAN+rVV10's energies, in the same gap, has (+1/0) at 1.79 eV; (0/−1) at 1.87 eV.", "At a charge of +1, it has 1 S at 1.35 Å. At a charge of −1, it has 1 S at 1.37 Å, and one S atom has moved 1.2 Å towards it.", "HSE06 often makes so wide a gap too narrow, by a few tenths of an eV or, in the widest, by over 2 eV, so levels may lie further from one edge or both than is given, and one just inside the true gap may be missed."], "on_the_method": {"known_error": "This sort of defect wasn't checked systematically, but donors' levels deeper than 0.1 eV were 0.3 eV from measured ones on average, and anion vacancies' 0.5 eV."}}, "run_times": {"this_property": ["Our DFT code, r²SCAN single point, 2 runs (48 atoms): 12 s (15 k-points) and 24 s (30 k-points) on 16 vCPUs (AMD EPYC).", "Our DFT code, r²SCAN single point with band energies, 4 runs (48 atoms): from 16 s (15 k-points, bands at 6 k-points) to 37 s (18 k-points, bands at 4 k-points) on 16 vCPUs, summing to 1.8 min.", "Our DFT code, HSE06 single point with band energies (48 atoms, 4 k-points, bands at 1 k-point): 5.2 min on 32 vCPUs (Intel Xeon).", "Our DFT code, r²SCAN DFPT Γ-point phonons, permittivity and Born charges with their ground state (48 atoms, 15 k-points, further k-points of its own for the field's response): 9.5 min on 16 vCPUs (Intel Xeon).", "pydefect, finite-size charge corrections, 14 runs: 2 to 4 s each on 4 vCPUs, summing to 38 s.", "Its runs, timed or not, include those on the perfect crystal, and the semilocal search for the defect's structures."]}}